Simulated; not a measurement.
{"subject": "Diffusion of one W adatom on one layer of pseudomorphic Nb on Mo(110)", "series": ["Adatoms on one layer of pseudomorphic Nb on Mo(110), in which the adatom changes", "W adatoms on Mo(110), with a pseudomorphic cap beneath them, in which the cap changes"], "substrate": "The cell has Mo₄₈Nb₁₆ and one adatom, in 10.89 × 10.89 Å at 109°, and is 22.2 Å high. It was cut from the bcc crystal (a = 3.143 Å in r²SCAN+rVV10), with close-packed rows along x, and its lowest 32 atoms are held. The added element's arrangement is a chosen model, begun on the sites that continue the metal's own stacking, and wasn't compared with others, such as mixed, clustered or misfitted ones. The clean slab was relaxed in each semilocal method, also from one random shake, which found nothing lower by over 0.02 eV. No other reconstruction was tried, whatever the real face does.", "method": {"r²SCAN+rVV10": "Plane-wave PAW in the DFT code, with a cutoff of 450 eV (the middle of a smooth one), 3 × 3 k-points centred on Γ, Gaussian smearing of 0.15 eV extrapolated to zero, and a dipole correction. Spin is collinear, with a free moment. Each site and saddle is converged to 0.03 eV/Å on DFT's own forces, and each saddle's DFT curvature along its path is negative or nearly zero, unless a doubt says otherwise. Forces had an SCF tolerance of 1e-6 eV an atom, which is looser than the default. Each energy had the default, and the program's search for lower electronic states.", "PBEsol": "Converged in the same way at its own lattice constant (-0.4%), with a cutoff of 420 eV. Its points began at r²SCAN+rVV10's, and it had no search of its own for other sites or paths.", "RPBE": "Converged in the same way at its own lattice constant (+1.0%), with a cutoff of 420 eV. Its points began at r²SCAN+rVV10's, and it had no search of its own for other sites or paths.", "search": "The learned potential PET-MAD-S v1.6.0 and then PET-OMAD-S v1.0.0, corrected to this case's 10 r²SCAN+rVV10 points, proposed the structures. From 6 unlike places it found 1 site and traced 2 paths between sites, and 2 exchanges with one surface atom, of which DFT followed the lowest if it came within about 0.6 eV of the hops. Every energy here is DFT's, but which sites a saddle joins, and the stability of each point in other directions, rest on that corrected potential. An exchange that DFT didn't follow can still end far below the adatom's lowest site.", "left_out": "The energies have no zero-point or thermal part, and no spin–orbit coupling. The cell is neutral, and the surface has no defects but those named."}, "known_errors": ["No measurement on a strained, capped, alloyed or partly covered metal was compared. Against 87 measured barriers on flat faces, mostly of metals, r²SCAN+rVV10's median error is 26% (0.08 eV), more often too high than too low, which misses our mark of 20%. Between cases that share an adatom or a substrate and differ by over 0.1 eV, it has the right order in 169 of 186 pairs, with a mean error of 47% of the mean difference. The measurements have errors too, and those of different laboratories sometimes differ severalfold. On the 67 that all three have, the median errors are 25% in r²SCAN+rVV10, 26% in PBEsol and 19% in RPBE.", "Against 26 measured adsorption energies of metal atoms, nearly all on metals, r²SCAN+rVV10's median error is 26% (0.53 eV; always guessing the measured median gives 15%), and it binds too strongly in 21. That misses our mark of 10%.", "A harder search from other starts, begun on another potential, was made for 24 random cases of this sort. It changed none of 31 barriers by over 0.03 eV, and 2 more had a value in only one of the searches. Rearranged structures are only met by chance, and it met one over 0.1 eV below the usual search's lowest in 1 of those cases. In one its lowest site was 1.6 eV (20%) higher.", "In 15 random cases on flat metals, two more layers with a finer k-mesh and more vacuum changed barriers by a mean of 0.01 eV (2% of their mean size) and at most 0.03 eV, and adsorption energies by a mean of 0.04 eV (1% or less of their mean size) and at most 0.14 eV. In 1 case the larger cell gave no barrier. In one more the two cells' lowest sites were unlike structures, 2.8 eV apart.", "In 11 random cases on flat metals, a wider cell changed barriers by a mean of 0.01 eV (3% of their mean size) and at most 0.07 eV, and adsorption energies by a mean of 0.04 eV (1% of their mean size) and at most 0.11 eV. In one more the two cells' lowest sites were unlike structures, 1.1 eV apart."], "meanings": "An adsorption energy is from the clean slab and the free atom, and is negative where the atom binds. A barrier for hopping is the highest saddle on the lowest route that was found from the adatom's lowest site to a copy of it, less that site's energy. A structure counts as rearranged, and not as a site, if an atom of the slab has left its place, or if the adatom lies over 2 Å below where it would touch the slab from above (by covalent radii).", "energies_eV": {"barrier for hopping, in the easiest direction": {"r²SCAN+rVV10": 0.401, "PBEsol": 0.431, "RPBE": 0.411}, "adsorption energy": {"r²SCAN+rVV10": -5.397, "PBEsol": -6.237, "RPBE": -5.131}}, "agreement_between_methods": ["The barrier for hopping spans 0.030 eV among these 3 methods, or 7% of their mean size.", "The adsorption energy spans 1.106 eV among these 3 methods, or 20% of their mean size.", "They agree on the sign of each energy that more than one of them gives."], "rates_per_second": {"about": "At 25, 100, 250 and 400 °C, for crossing one copy of that saddle from the site that its barrier counts from, by transition-state theory with no tunnelling or recrossing. Every method takes r²SCAN+rVV10's prefactors, which treat the adatom alone, on a held slab, as a quantum harmonic oscillator. The prefactors haven't been checked against measurements, and an error of 0.1 eV in a barrier changes a rate 49-fold at 25 °C and 5.6-fold at 400 °C.", "hopping, in the easiest direction": {"prefactor": "1.4e12, 1.4e12, 1.4e12, 1.4e12 (from vibrations of 1.3, 2.9 and 4.9 THz at the site, and 2.7 and 5.0 THz across the saddle)", "r²SCAN+rVV10": "2.3e5, 5.2e6, 1.9e8, 1.4e9", "PBEsol": "7.1e4, 2.1e6, 9.6e7, 8.1e8", "RPBE": "1.5e5, 3.8e6, 1.5e8, 1.1e9", "fastest_over_slowest": "3.2, 2.5, 1.9, 1.7"}}, "routes_in_r²SCAN+rVV10": {"barrier for hopping, in the easiest direction": "Routes of this height span the whole plane. On the corrected potential one of them has 1 move, of 2.7 Å, and advances by (0.9, -2.6) Å."}, "sites_and_saddles_in_r²SCAN+rVV10": {"lowest site": {"place": "a long bridge (the lattice's own site)", "nearest_neighbours_A": "2 Nb at 2.48, 2 Nb at 2.81", "height_over_the_clean_slab's_outermost_atom_A": 1.84, "most_displaced_atom_of_the_slab": "Nb, by 0.12 Å", "adatom's_Bader_charge_e": -0.6, "adatom's_Hirshfeld_moment_muB": 0.0, "change_in_the_work_function_eV": -0.28, "atoms_around_the_adatom_A": "W 0.00 0.00 0.00; Nb 0.92 1.31 -1.89; Nb -0.93 -1.31 -1.89; Nb 1.81 -1.28 -1.72; Nb -1.82 1.28 -1.72; Mo 0.00 0.00 -4.13"}, "saddle of the hop": {"energy_over_the_lowest_site_eV": 0.401, "place": "a short bridge", "nearest_neighbours_A": "2 Nb at 2.43", "height_over_the_clean_slab's_outermost_atom_A": 1.88, "most_displaced_atom_of_the_slab": "Nb, by 0.13 Å", "adatom's_Bader_charge_e": -0.57, "adatom's_Hirshfeld_moment_muB": 0.0, "change_in_the_work_function_eV": -0.26, "adatom's_rough_share_of_the_motion_along_the_path": 0.95, "atoms_around_the_adatom_A": "W 0.00 0.00 0.00; Nb 1.45 0.01 -1.95; Nb -1.45 -0.01 -1.95; Nb -0.40 -2.49 -1.78; Nb 0.40 2.50 -1.78; Nb 2.31 -2.59 -1.83; Nb -2.31 2.59 -1.83"}}, "clean_surface": {"work_function_eV": {"r²SCAN+rVV10": 4.74, "PBEsol": 4.67, "RPBE": 4.41}, "top_layer's_d_band_centre_from_the_Fermi_level_eV": {"r²SCAN+rVV10": {"Nb": 0.77}}}, "free_atom": {"moment_muB": {"r²SCAN+rVV10": 6.0, "PBEsol": 6.0, "RPBE": 6.0}, "note": "Each is that method's lowest state, while the real atom has 4 unpaired electrons (by ASE's table)."}, "run_times": ["r²SCAN+rVV10 relaxation of a bulk metal in the DFT code (1 atoms): 9 s on 8 vCPUs (AMD EPYC).", "r²SCAN+rVV10 relaxation of a clean slab (64 atoms): 423 s on 16 vCPUs (AMD EPYC).", "search for sites and paths on the learned potential PET-MAD-S v1.6.0 (65 atoms): 220 s on 8 vCPUs (AMD EPYC).", "r²SCAN+rVV10 single points that steer the search in the DFT code, 3 runs (65 atoms): 243 to 659 s each on 16 vCPUs (AMD EPYC, Intel Xeon, Intel Xeon 6975P-C).", "search for sites and paths on the learned potential PET-OMAD-S v1.0.0, corrected to the DFT points so far, 3 runs (65 atoms): 108 to 314 s each on 8 vCPUs (AMD EPYC).", "r²SCAN+rVV10 points that settle a minimum, and its search for lower states, in the DFT code (65 atoms): 1,751 s on 16 vCPUs (Intel Xeon).", "r²SCAN+rVV10 points that settle a saddle, and its search for lower states, in the DFT code (65 atoms): 1,159 s on 16 vCPUs (AMD EPYC).", "r²SCAN+rVV10 single point of a clean slab, with the search for lower states, in the DFT code (64 atoms): 377 s on 16 vCPUs (AMD EPYC).", "r²SCAN+rVV10 states of a free atom in the DFT code (1 atoms): 31 s on 8 vCPUs (AMD EPYC).", "r²SCAN+rVV10 single points for the adatom's vibrations in the DFT code, 2 runs (65 atoms): 301 to 384 s each on 16 vCPUs (AMD EPYC).", "PBEsol relaxation of a bulk metal in the DFT code (1 atoms): 7 s on 8 vCPUs (AMD EPYC).", "PBEsol relaxation of a clean slab, 2 runs (64 atoms): 21 to 191 s each on 16 vCPUs (AMD EPYC).", "PBEsol single point of a clean slab, with the search for lower states, in the DFT code (64 atoms): 181 s on 16 vCPUs (AMD EPYC).", "PBEsol states of a free atom in the DFT code (1 atoms): 13 s on 8 vCPUs (AMD EPYC).", "PBEsol points that settle a minimum, and its search for lower states, in the DFT code (65 atoms): 1,854 s on 16 vCPUs (Intel Xeon).", "PBEsol points that settle a saddle, and its search for lower states, in the DFT code (65 atoms): 670 s on 16 vCPUs (Intel Xeon).", "RPBE relaxation of a bulk metal in the DFT code (1 atoms): 7 s on 8 vCPUs (AMD EPYC).", "RPBE relaxation of a clean slab, 2 runs (64 atoms): 19 to 207 s each on 16 vCPUs (AMD EPYC).", "RPBE single point of a clean slab, with the search for lower states, in the DFT code (64 atoms): 203 s on 16 vCPUs (AMD EPYC).", "RPBE states of a free atom in the DFT code (1 atoms): 13 s on 8 vCPUs (AMD EPYC).", "RPBE points that settle a minimum, and its search for lower states, in the DFT code (65 atoms): 589 s on 16 vCPUs (Intel Xeon).", "RPBE points that settle a saddle, and its search for lower states, in the DFT code (65 atoms): 652 s on 16 vCPUs (Intel Xeon 6975P-C)."]}